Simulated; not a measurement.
{"formula": "HfZrO4", "space_group": "P-1", "property": "point defect", "of": {"defect": "interstitial H"}, "method": {"name": "DD-RSH-CAM supercell at one k-point, with the atoms relaxed from where r²SCAN left them after a search in PBEsol, and corrected for its size, with r²SCAN's changes of energy in a larger supercell of 144 atoms", "program": "VASP 6.6.1, with our DFT code for the band gap and the permittivities, and pydefect 0.10.1 for the correction", "known_error": "Hydrogen's levels were 0.13 eV from measured ones on average in eight semiconductors, though in wide gaps it came out deep where a shallow state is also seen; those tests had no larger supercell and no relaxation in the hybrid."}, "notes": ["Charges from +1 to −1 were calculated, in a supercell of 72 atoms whose images lie 9.5 Å apart. There, at one mean-value k-point, away from Γ, VASP relaxed 30 defect structures with PBEsol, and then, with r²SCAN, the best at each charge that the defect held. A relaxation stops, often at its first step in the second functional, once it is predicted to gain under 4 meV more in the first or 8 meV in the second, and that gain is counted. One that runs out of steps may have up to 50 meV left. The size correction (after Kumagai and Oba) uses a static permittivity of 16 to 21 by axis.", "Only its likeliest places were calculated, so a lower one may have been missed. Only the nearest neighbours are listed, so longer bonds may be left out.", "The remaining notes are on the crystal's structure and ground state.", "The gap in r²SCAN is typically 20 to 30% too narrow, by our tests."], "values": {"host_band_gap_eV": 6.51, "stable_charges": [1, -1], "transition_levels": [{"charges": "+1/-1", "above_valence_band_eV": 4.76, "below_conduction_band_eV": 1.75}]}, "structure": {"cell": {"a": 5.134, "b": 5.204, "c": 5.313, "alpha": 89.89, "beta": 80.57, "gamma": 89.85}, "sites": [["Hf", "2i", 0.223, 0.4588, 0.2084], ["Zr", "2i", 0.2246, 0.0427, 0.7095], ["O", "2i", 0.0505, 0.7553, 0.9783], ["O", "2i", 0.052, 0.7404, 0.4781], ["O", "2i", 0.429, 0.1673, 0.3436], ["O", "2i", 0.4319, 0.3343, 0.8448]], "relaxed_in": "r²SCAN", "starting_structure": "an ordered model of a disordered alloy, made by putting other elements into a structure from the Materials Project or the Crystallography Open Database and relaxing it with the learned potential PET-OMat"}, "ground_state": {"method": "r²SCAN", "program": "our DFT code", "energy_above_hull_meV_per_atom": 0, "magnetic_order": "none"}, "notes_on_the_results": {"notes": ["VASP then relaxed the perfect cell and four of the defect's structures in DD-RSH-CAM, on the same lattice. The perfect cell's atoms moved by up to 0.06 Å, which gained 0.13 eV, and the defect's structures were given the same moves beforehand. The valence-band top is the perfect cell's highest level, moved by r²SCAN's step from its k-point to the true top. The gap of 6.51 eV is DD-RSH-CAM's by our DFT code on r²SCAN's structure, plus the 0.11 eV by which relaxing widened it at the cell's k-point. These values leave out spin–orbit coupling, which hardly changes the ground state's gap. DD-RSH-CAM's share of exact exchange falls from 100% at short range to 21% at long range, which is the inverse of the crystal's electronic permittivity, and is half way between at 0.3 Å. Where a band edge is made of d levels whose shell isn't full, DD-RSH-CAM's gap can be far too wide: by 1 to 3 eV in the monoxides from MnO to NiO (Liu et al., 2020, J. Phys.: Condens. Matter 32, 015502). In our tests it is 0.7 eV too wide in TiO₂, whose shell is empty, and in LiCoO₂, whose cobalt has no moment, it is 6.5 eV where HSE06 gives 4.2.", "With r²SCAN, VASP also relaxed the states that are stable or nearly so in a larger supercell, of 144 atoms whose images lie 12.4 Å apart, and corrected them likewise. That changed their energies by 0.00 eV at +1, 0.00 eV at 0 and −0.01 eV at −1. DD-RSH-CAM wasn't run in that cell, and its energies at those charges are given the same changes.", "As the Fermi level rises through the gap, the defect's charge goes from +1 to −1. (+1/−1) lies 4.76 eV above the valence-band top and 1.75 eV below the conduction-band bottom. It takes more than one electron at once (negative U), and there the charge 0 lies 1.10 eV higher.", "Counting from the valence-band top, the study from r²SCAN's energies, in HSE06's gap of 5.4 eV, has (+1/−1) at 3.89 eV. That puts (+1/−1) 1.49 eV below HSE06's conduction-band bottom.", "At a charge of +1, it has 1 O at 0.97 Å. At a charge of −1, it has 1 Hf at 2.01 Å, 2 Zr at 2.10 to 2.29 Å and 4 O at 2.11 to 2.29 Å.", "The defect's own relaxation in DD-RSH-CAM gained 0.10 eV at +1, 0.09 eV at 0 and 0.02 eV at −1.", "From H₂ gas at 1000 K and 1 bar, whatever else that would form, H⁺ costs −2.78 eV with the Fermi level at the valence-band top."]}, "run_times": {"this_property": ["Our DFT code, r²SCAN DFPT permittivity and Born charges with their ground state (12 atoms, 72 k-points, further k-points of its own for the field's response): 8 s on 16 vCPUs (AMD EPYC).", "Our DFT code, RPA@r²SCAN dielectric matrix at one q-point with its ground state (12 atoms, 4 k-points, 1,257 empty bands, 150 eV screening cutoff): 18 s on 16 vCPUs (AMD EPYC).", "Our DFT code, DD-RSH-CAM single point (12 atoms, 48 k-points): 54 s on 16 vCPUs (AMD EPYC).", "Our DFT code, DD-RSH-CAM's screened stand-in single point with band energies (12 atoms, 48 k-points, bands at 5 k-points): 77 s on 16 vCPUs (AMD EPYC).", "Our DFT code, r²SCAN single point (12 atoms, 72 k-points): 6 s on 4 vCPUs (AMD EPYC).", "Our DFT code, HSE06 single point with band energies (12 atoms, 48 k-points, bands at 5 k-points): 41 s on 16 vCPUs (AMD EPYC).", "Our DFT code, r²SCAN single point with band energies (12 atoms, 160 k-points, bands at 4 k-points): 9 s on 4 vCPUs (AMD EPYC).", "Our DFT code, r²SCAN DFPT Γ-point phonons, permittivity and Born charges with their ground state (12 atoms, 72 k-points, further k-points of its own for the field's response): 25 s on 16 vCPUs (AMD EPYC).", "pydefect, finite-size charge corrections, 39 runs: 2 to 4 s each on 4 vCPUs, summing to 81 s.", "Its runs, timed or not, include those on the perfect crystal, and the semilocal search for the defect's structures."]}}